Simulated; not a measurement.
{"material": "amorphous SiO₂/largely crystalline HfO₂ with an oxide layer of 75% Na and 25% Mo", "family": "dipole layers between amorphous silica and largely crystalline hafnia", "design": {"dopant": "Na", "codopant": "Mo", "share": 25}, "added_cations_1e14_per_cm2": {"Mo": 1.81, "Na": 5.44}, "method": "Learned potentials made this structure. NEP89 quenched the two films, and PET-MAD relaxed them, and then, with every mass set to 25 u, melted the middle of the stack at 5000 K, held it at 3200 K for 4.5 ps, cooled it to 1400 K in 9 ps and then to 100 K, and relaxed it. r²SCAN at 500 eV (PAW, Γ point, dipole correction) then relaxed it for up to 12 steps, towards 0.12 eV/Å. Atoms tagged 0 stayed where the potentials put them, and those tagged 2 moved as one body. The undoped stacks' and crystalline oxides' values were calculated beforehand in the DFT code, with the same PAW files. A threshold shift is the vacuum step of a blank, which is the same stack with a layer of HfO₂, less this stack's.", "check_against_measurements": "This method missed its check: for six elements, differences between mean shifts were 0.32 V off, where 0.25 was allowed and predicting no change gives 0.44. That supports a large change's direction, and not its size. The other quantities are unchecked. No measured shift was compared for Mo. No measured shift was compared for Na.", "limits": "There is no silicon channel, gate metal or fixed charge, and the layer was put at the interface by hand. The potentials have no explicit long-range electrostatics. PET-MAD's energies favour large dipoles more than r²SCAN's do, so it probably exaggerates differences between layers. The slab's free faces can set its gap. The melt's height is fixed by an assumed volume for each oxide, which the added thickness mostly repeats.", "note": "This is one small glass. Its step scatters from glass to glass by 0.6 to 1.2 V, depending on the layer, so only the mean of many is a prediction. A state's shares are as the DFT code divides it among the atoms, and another division would give other shares.", "zero_of_the_shifts": "The blank only adds HfO₂ to HfO₂, which should shift nothing, yet its vacuum step lies 0.26 ± 0.05 V from that of the stack with no layer, for an unknown cause. So the zero of these shifts is unsure by about that much, and those from the blank were mostly more negative than the measured ones.", "threshold_shift_of_all_cells_V": {"mean": -1.388, "standard_error": 0.07, "cells": 127, "mean_from_the_stack_with_no_layer": -1.122}, "r2SCAN": {"vacuum_step_hafnia_less_silica_eV": 0.3, "slab_gap_eV": 2.606, "highest_filled_state_shares": {"O": 0.95, "Si": 0.0, "Hf": 0.05, "Na": 0.0, "Mo": 0.0}, "lowest_empty_state_shares": {"O": 0.37, "Si": 0.02, "Hf": 0.01, "Na": 0.01, "Mo": 0.59}, "threshold_shift_V": -1.216, "largest_force_left_eV_per_angstrom": 1.067, "dopants": {"Mo": {"effective_coordination_number": 4.14, "oxygen_bond_angstrom": 1.802, "share_of_its_oxygens_on_Si": 0.5, "share_of_its_oxygens_on_Hf": 0.1}, "Na": {"effective_coordination_number": 4.02, "oxygen_bond_angstrom": 2.387, "share_of_its_oxygens_on_Si": 0.52, "share_of_its_oxygens_on_Hf": 0.44}}, "Si_O_Si_bridges": 43, "oxygens_on_one_Si": 10, "O_O_bonds": 0}, "structure_from_the_learned_potentials": {"cell_angstrom": [10.5, 10.5, 29.0], "elements": "O O O O O O O O O O Si O O Si O Si O Si Si Si O O Si O Si Si O O O O O O O O O Si Si Si Si O O O O Si Si Si Si O O O O O O Si O Si Si Si O Si Si O O O Si O O O O O O O O O Hf O O Hf O O O O Hf Hf O Hf Hf O O O O O O O Hf Hf Hf O O O Hf O O O O Hf O O O O O Hf Hf O O O O Hf O O O Hf Hf O O Hf Hf O O O Hf O Hf O O Hf Hf O Hf O Hf O O O O O Na Na Na O Na Na Mo O Na O O O O O Mo", "tags": "11111101011001100110110011000111111010000000110010101101010001010100000021221212222211112112111112211221111222121222221121212211222221111121221111111111111111111", "positions_angstrom": [[8.925, 6.851, 10.954], [5.136, 4.504, 14.829], [9.503, 10.258, 10.905], [1.472, 0.404, 9.914], [10.06, 4.48, 10.835], [8.091, 2.989, 14.315], [4.453, 9.65, 6.819], [8.903, 2.215, 11.699], [8.537, 1.467, 6.37], [7.16, 7.493, 12.803], [4.752, 4.742, 13.313], [7.376, 3.233, 5.057], [0.946, 4.693, 7.059], [4.204, 2.701, 12.141], [5.539, 0.004, 10.547], [6.876, 3.673, 8.98], [5.668, 2.308, 6.582], [5.7, 0.046, 12.179], [1.854, 1.993, 10.233], [7.638, 4.477, 6.098], [7.562, 4.689, 10.031], [6.949, 2.107, 9.511], [7.037, 1.801, 5.842], [3.736, 7.984, 8.878], [10.14, 3.24, 11.913], [10.42, 10.308, 9.58], [4.227, 7.091, 6.471], [0.634, 2.072, 6.65], [2.06, 8.692, 6.952], [9.528, 0.413, 13.528], [3.318, 3.81, 13.061], [3.639, 5.653, 10.135], [7.265, 0.264, 12.442], [0.962, 2.424, 11.468], [9.136, 5.778, 13.286], [10.15, 5.696, 7.082], [5.632, 7.568, 12.338], [1.544, 3.213, 7.388], [5.978, 0.838, 9.229], [6.539, 0.26, 5.465], [0.088, 8.867, 8.784], [5.784, 6.479, 8.447], [7.687, 3.846, 7.596], [4.573, 2.698, 7.708], [2.066, 7.661, 16.267], [4.613, 6.726, 9.582], [0.469, 8.68, 7.202], [9.09, 5.178, 5.957], [2.711, 6.157, 16.155], [5.279, 3.87, 8.622], [5.132, 9.115, 12.732], [10.352, 9.984, 6.427], [3.358, 2.251, 10.818], [8.827, 0.647, 12.124], [9.738, 0.863, 8.557], [8.738, 7.149, 12.582], [5.798, 6.813, 6.84], [8.993, 5.477, 10.091], [4.536, 1.378, 8.664], [9.944, 0.983, 6.956], [3.575, 8.362, 7.289], [4.761, 6.342, 12.987], [6.461, 5.6, 6.011], [4.765, 1.269, 12.721], [6.073, 9.755, 6.682], [5.467, 3.767, 12.146], [9.519, 5.755, 8.576], [6.605, 8.215, 6.53], [3.15, 3.108, 7.047], [6.627, 10.364, 8.097], [1.504, 2.949, 8.976], [10.481, 7.232, 6.685], [4.567, 1.337, 22.126], [8.451, 7.619, 18.967], [1.065, 8.058, 23.515], [1.062, 9.312, 21.932], [10.126, 4.172, 15.966], [6.313, 5.474, 22.415], [4.726, 4.878, 18.115], [1.067, 6.587, 22.128], [6.313, 4.099, 23.885], [8.061, 9.314, 21.932], [9.814, 5.476, 22.415], [4.566, 2.807, 23.517], [9.882, 10.22, 16.033], [1.014, 3.959, 19.83], [9.87, 0.961, 18.455], [9.838, 5.126, 20.288], [8.064, 6.59, 22.125], [6.006, 10.458, 16.104], [1.381, 4.702, 18.094], [1.068, 4.061, 21.935], [6.335, 7.943, 20.515], [6.212, 0.096, 20.271], [6.217, 4.709, 16.492], [2.94, 5.999, 18.228], [2.887, 1.055, 18.793], [2.816, 1.659, 23.943], [2.814, 4.1, 23.894], [6.517, 2.723, 19.6], [8.043, 4.03, 19.782], [9.81, 1.66, 23.942], [2.816, 6.911, 23.943], [2.659, 2.676, 19.995], [6.626, 2.751, 16.748], [5.11, 8.803, 16.708], [5.943, 6.895, 16.772], [6.314, 9.351, 23.89], [8.065, 1.342, 22.117], [4.564, 6.589, 22.124], [2.936, 10.251, 20.284], [9.812, 0.224, 22.416], [4.701, 3.676, 19.771], [6.313, 6.908, 23.942], [9.814, 6.91, 23.941], [4.57, 9.313, 21.93], [4.562, 4.062, 21.934], [2.814, 0.225, 22.415], [1.635, 7.627, 17.87], [1.225, 0.975, 17.806], [1.063, 1.337, 22.132], [4.768, 9.14, 19.881], [4.566, 8.058, 23.515], [9.771, 10.316, 20.056], [2.815, 9.351, 23.884], [8.064, 2.808, 23.511], [6.114, 1.169, 17.787], [6.294, 5.219, 20.294], [8.064, 4.066, 21.929], [6.319, 1.657, 23.94], [8.063, 8.059, 23.516], [9.813, 4.102, 23.886], [6.317, 0.222, 22.414], [2.793, 5.284, 20.216], [0.016, 3.73, 13.374], [6.563, 6.811, 18.805], [7.852, 9.329, 19.773], [6.356, 8.926, 18.325], [1.064, 2.81, 23.519], [7.998, 0.432, 18.186], [2.815, 5.472, 22.42], [9.809, 9.352, 23.888], [4.263, 7.505, 18.793], [3.265, 8.701, 15.963], [7.646, 5.092, 18.135], [0.727, 7.902, 15.361], [0.943, 8.51, 19.869], [3.348, 9.527, 10.478], [9.82, 6.149, 17.617], [9.754, 2.742, 19.29], [1.826, 4.199, 15.261], [1.947, 5.057, 11.273], [9.034, 4.387, 14.629], [5.444, 7.532, 10.749], [7.757, 0.917, 15.05], [4.322, 10.253, 18.088], [7.785, 5.424, 15.456], [9.642, 8.343, 13.186], [4.414, 2.259, 18.276], [1.493, 10.176, 14.123], [0.007, 9.506, 14.545]]}, "structure_after_r2SCAN": {"cell_angstrom": [10.5, 10.5, 29.0], "elements": "O O O O O O O O O O Si O O Si O Si O Si Si Si O O Si O Si Si O O O O O O O O O Si Si Si Si O O O O Si Si Si Si O O O O O O Si O Si Si Si O Si Si O O O Si O O O O O O O O O Hf O O Hf O O O O Hf Hf O Hf Hf O O O O O O O Hf Hf Hf O O O Hf O O O O Hf O O O O O Hf Hf O O O O Hf O O O Hf Hf O O Hf Hf O O O Hf O Hf O O Hf Hf O Hf O Hf O O O O O Na Na Na O Na Na Mo O Na O O O O O Mo", "tags": "11111101011001100110110011000111111010000000110010101101010001010100000021221212222211112112111112211221111222121222221121212211222221111121221111111111111111111", "positions_angstrom": [[8.968, 6.766, 10.974], [5.202, 4.333, 14.778], [9.519, 10.247, 10.913], [1.482, 0.391, 9.885], [10.039, 4.356, 10.758], [8.64, 2.656, 14.71], [4.453, 9.65, 6.819], [8.952, 2.146, 11.886], [8.537, 1.467, 6.37], [7.17, 7.525, 12.754], [4.82, 4.675, 13.294], [7.376, 3.233, 5.057], [0.946, 4.693, 7.059], [4.23, 2.674, 12.1], [5.554, -0.008, 10.539], [6.876, 3.673, 8.98], [5.668, 2.308, 6.582], [5.709, 0.023, 12.174], [1.859, 1.979, 10.222], [7.638, 4.477, 6.098], [7.545, 4.692, 10.024], [6.954, 2.106, 9.504], [7.037, 1.801, 5.842], [3.736, 7.984, 8.878], [10.17, 3.211, 11.931], [10.422, 10.306, 9.582], [4.227, 7.091, 6.471], [0.634, 2.072, 6.65], [2.06, 8.692, 6.952], [9.518, 0.111, 13.57], [3.362, 3.778, 13.019], [3.595, 5.646, 10.108], [7.267, 0.242, 12.442], [0.972, 2.365, 11.472], [8.73, 5.495, 13.196], [10.15, 5.696, 7.082], [5.635, 7.546, 12.329], [1.544, 3.213, 7.388], [5.978, 0.838, 9.229], [6.539, 0.26, 5.465], [0.088, 8.867, 8.784], [5.784, 6.479, 8.447], [7.687, 3.846, 7.596], [4.573, 2.698, 7.708], [2.037, 7.309, 16.343], [4.592, 6.709, 9.572], [0.469, 8.68, 7.202], [9.09, 5.178, 5.957], [2.674, 5.805, 16.21], [5.279, 3.87, 8.622], [5.117, 9.089, 12.696], [10.352, 9.984, 6.427], [3.365, 2.229, 10.792], [8.859, 0.553, 12.21], [9.738, 0.863, 8.557], [8.68, 6.959, 12.599], [5.798, 6.813, 6.84], [9.005, 5.42, 10.084], [4.536, 1.378, 8.664], [9.944, 0.983, 6.956], [3.575, 8.362, 7.289], [4.824, 6.285, 12.999], [6.461, 5.6, 6.011], [4.76, 1.242, 12.701], [6.073, 9.755, 6.682], [5.506, 3.722, 12.086], [9.519, 5.755, 8.576], [6.605, 8.215, 6.53], [3.15, 3.108, 7.047], [6.627, 10.364, 8.097], [1.504, 2.949, 8.976], [10.481, 7.232, 6.685], [4.477, 0.869, 22.196], [8.375, 7.198, 19.047], [0.975, 7.59, 23.586], [0.972, 8.844, 22.003], [10.392, 4.599, 15.861], [6.224, 5.006, 22.486], [4.622, 4.434, 18.131], [0.977, 6.119, 22.198], [6.223, 3.631, 23.956], [7.971, 8.846, 22.003], [9.724, 5.007, 22.486], [4.476, 2.338, 23.588], [9.786, 9.905, 16.113], [0.918, 3.505, 19.899], [9.776, 0.507, 18.506], [9.737, 4.667, 20.354], [7.974, 6.122, 22.196], [5.985, 10.052, 16.167], [1.268, 4.338, 18.207], [0.978, 3.593, 22.006], [6.257, 7.508, 20.594], [6.124, -0.343, 20.351], [6.138, 4.338, 16.567], [2.865, 5.585, 18.294], [2.798, 0.604, 18.857], [2.726, 1.191, 24.014], [2.724, 3.632, 23.964], [6.43, 2.288, 19.599], [7.955, 3.588, 19.851], [9.72, 1.192, 24.013], [2.726, 6.442, 24.014], [2.537, 2.208, 20.058], [6.491, 2.353, 16.713], [5.082, 8.424, 16.781], [5.868, 6.48, 16.863], [6.224, 8.882, 23.961], [7.975, 0.874, 22.188], [4.475, 6.121, 22.194], [2.845, 9.798, 20.34], [9.722, -0.244, 22.487], [4.583, 3.262, 19.831], [6.223, 6.44, 24.013], [9.724, 6.442, 24.012], [4.481, 8.845, 22.001], [4.472, 3.594, 22.005], [2.724, -0.244, 22.486], [1.585, 7.249, 17.931], [1.142, 0.515, 17.881], [0.974, 0.869, 22.203], [4.684, 8.707, 19.959], [4.476, 7.59, 23.586], [9.683, 9.89, 20.121], [2.725, 8.883, 23.955], [7.974, 2.34, 23.582], [6.023, 0.81, 17.857], [6.2, 4.762, 20.354], [7.975, 3.598, 22.0], [6.229, 1.189, 24.011], [7.974, 7.591, 23.587], [9.723, 3.634, 23.957], [6.227, -0.246, 22.485], [2.776, 4.798, 20.266], [0.122, 3.854, 13.304], [6.49, 6.39, 18.896], [7.766, 8.902, 19.857], [6.274, 8.49, 18.412], [0.974, 2.342, 23.59], [7.89, 0.039, 18.262], [2.725, 5.004, 22.491], [9.72, 8.883, 23.958], [4.182, 7.058, 18.901], [3.233, 8.34, 16.018], [7.55, 4.648, 18.19], [0.714, 7.635, 15.433], [0.907, 8.185, 19.909], [3.357, 9.484, 10.54], [9.808, 5.802, 17.822], [9.672, 2.304, 19.31], [1.908, 4.044, 14.998], [1.965, 5.052, 11.397], [9.123, 4.324, 14.704], [5.42, 7.493, 10.746], [7.728, 0.67, 15.211], [4.275, 9.843, 18.154], [7.737, 5.078, 15.552], [9.694, 7.998, 13.273], [4.304, 1.848, 18.351], [1.453, 9.918, 14.281], [-0.025, 9.21, 14.646]]}, "run_times": ["melt and quench of 2 cells with the learned potential PET-MAD, 64 runs (161 atoms): 1,928 to 7,036 s each on 4 vCPUs (AMD EPYC, Intel Xeon).", "r²SCAN relaxation, 127 runs (161 atoms): 103 to 718 s each on 16 vCPUs (AMD EPYC, Intel Xeon).", "HSE06 single point, 4 runs (161 atoms): 745 to 790 s each on 16 vCPUs (AMD EPYC, Intel Xeon)."]}